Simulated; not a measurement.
{"formula": "Ca3Pt2Zn", "space_group": "Pnma", "property": "relaxed structure and formation energy", "method": {"name": "r²SCAN", "program": "our DFT code", "known_error": "On alloys and other crystals with few anions or none in our tests, it missed measured formation enthalpies by 0.05 eV per atom and volumes by 1.5% on average. Its competing phases and elements may have used any of our builds. Put on one zero, their energies agreed within 0.13 meV per atom in nine of ten, but about one magnetic run in fifty ended in another state."}, "notes": ["A learned potential took the relaxation's first steps, and DFT finished it. No distortion of lower symmetry was looked for, except any that an order of spins or orbitals brings, so the crystal may be unstable against one.", "The values with spin–orbit coupling rest on a further run, with no atom moved. All the others leave it out. In our tests on six compounds, our DFT code and VASP differed by 0.01 eV per atom on average in the coupling's effect on the formation energy.", "The hull is built from a list of measured and predicted phases of these elements, in the same method. Most of those were relaxed by a learned potential and then loosely by DFT, which in a few left the potential's cell as it was.", "In our tests the cohesive energies of 22 transition metals missed by 0.4 eV per atom on average, and a compound carries its elements' errors in proportion.", "The states at the Fermi level are averaged over about 0.1 eV.", "A label such as Ca1 counts that element's sites, in the structure's order.", "The formation energy is relative to fcc Ca, fcc Pt and hcp Zn.", "Our list of phases has no other structure of this formula, so none was compared."], "values": {"formation_energy_eV_per_atom": -0.81, "energy_above_hull_meV_per_atom": 32, "cohesive_energy_eV_per_atom": 3.99, "band_gap_eV": 0.0, "states_at_fermi_level_per_eV_per_atom": 0.38, "unenhanced_sommerfeld_coefficient_mJ_per_K2_per_mol_of_atoms": 0.89, "density_g_per_cm3": 6.68, "volume_Å3_per_atom": 23.84, "magnetic_order": "none", "formation_energy_with_spin_orbit_eV_per_atom": -0.776, "band_gap_with_spin_orbit_eV": 0.0, "states_at_fermi_level_with_spin_orbit_per_eV_per_atom": 0.38, "dimensions_of_bonding": 3, "is_polar": false, "nearest_neighbours_Å": {"Pt–Zn": 2.51, "Ca–Pt": 3.0, "Ca–Zn": 3.01}, "neighbours": {"Ca1": "5 Pt (2 at 3.05, 1 at 3.10 and 2 at 3.14 Å), 1 Zn at 3.06 Å and 5 Ca (2 at 3.68, 2 at 3.72 and 1 at 3.79 Å)", "Ca2": "4 Pt (2 at 3.00, 1 at 3.01 and 1 at 3.17 Å), 2 Zn at 3.01 Å and 5 Ca (1 at 3.57 and 4 at 3.68 Å)", "Ca3": "3 Zn (1 at 3.02 and 2 at 3.08 Å), 5 Pt (1 at 3.08, 2 at 3.09 and 2 at 3.12 Å) and 6 Ca at 3.57 to 3.88 Å", "Pt1": "1 Zn at 2.52 Å and 7 Ca at 3.00 to 3.12 Å", "Pt2": "2 Zn at 2.51 Å (116° apart) and 7 Ca at 3.01 to 3.17 Å", "Zn": "3 Pt (2 at 2.51 and 1 at 2.52 Å) and 6 Ca at 3.01 to 3.08 Å"}, "lowest_mixture_of_other_formulas": [{"formula": "Ca7Pt3", "space_group": "Pnma", "share_of_atoms": 0.417, "formation_energy_eV_per_atom": -0.769, "structure_is_by_analogy": true}, {"formula": "CaPtZn", "space_group": "Pnma", "share_of_atoms": 0.375, "formation_energy_eV_per_atom": -0.862, "structure_is_by_analogy": true}, {"formula": "Ca2Pt2Zn", "space_group": "Immm", "share_of_atoms": 0.208, "formation_energy_eV_per_atom": -0.952, "structure_is_by_analogy": true}], "energy_above_that_mixture_meV_per_atom": 32}, "structure": {"cell": {"a": 11.556, "b": 4.255, "c": 11.636}, "sites": [["Ca", "4c", 0.0523, 0.25, 0.1202], ["Ca", "4c", 0.1983, 0.25, 0.8115], ["Ca", "4c", 0.375, 0.25, 0.0636], ["Pt", "4c", 0.3096, 0.25, 0.4927], ["Pt", "4c", 0.4727, 0.25, 0.8173], ["Zn", "4c", 0.1279, 0.25, 0.3724]], "relaxed_in": "r²SCAN", "before_relaxation": {"source": "a calculated one from the Alexandria database", "space_group": "Pnma", "cell": {"a": 11.687, "b": 4.296, "c": 11.59}, "sites": [["Ca", "4c", 0.0504, 0.25, 0.1205], ["Ca", "4c", 0.1999, 0.25, 0.8114], ["Ca", "4c", 0.3741, 0.25, 0.065], ["Pt", "4c", 0.31, 0.25, 0.4952], ["Pt", "4c", 0.4749, 0.25, 0.8168], ["Zn", "4c", 0.1273, 0.25, 0.374]]}}, "notes_on_the_results": {"notes": ["No lower state came from starting with parallel spins."]}, "run_times": {"relaxation_and_ground_state": ["The learned potential PET-MAD, first guess at the structure, which DFT may not use (24 atoms): 10 s on 4 vCPUs (AMD EPYC).", "Our DFT code, r²SCAN single point (24 atoms, 20 k-points, spin-polarised): 65 s on 4 vCPUs (Intel Xeon).", "Our DFT code, r²SCAN single point, 4 runs (24 atoms): from 11 s (72 k-points, light settings) to 52 s (144 k-points) on 16 vCPUs, summing to 1.9 min.", "Our DFT code, r²SCAN relaxation (24 atoms, 84 k-points, 4 steps): 36 s on 16 vCPUs (Intel Xeon).", "Our DFT code, r²SCAN single point with band energies (24 atoms, 90 k-points, bands at 94 k-points): 49 s on 16 vCPUs (Intel Xeon).", "Our DFT code, r²SCAN single point with density of states (24 atoms, 32 k-points, 256-point k-mesh for the density of states): 44 s on 16 vCPUs (Intel Xeon).", "Our DFT code, r²SCAN+SOC single point with density of states (24 atoms, 32 k-points, 256-point k-mesh for the density of states): 1.9 min on 16 vCPUs (Intel Xeon).", "Together these used 1.7 vCPU-hours."]}}